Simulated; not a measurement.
{"formula": "Mn4AlSnC2", "space_group": "P-6m2", "property": "plasma frequency and Fermi velocity", "method": {"name": "r²SCAN", "program": "The DFT code and BoltzTraP2 26.3.1", "known_error": "In our tests on 28 metals, its plasma frequencies missed the measured ones by 13% in the median and were mostly too high, most of all in the magnets Fe and FeSn, at 1.7 and 2.6 times the measured."}, "notes": ["BoltzTraP2 interpolated the bands from 1364 irreducible k-points. The sums over the Fermi surface are at 300 K, without spin–orbit coupling. The plasma frequency is Drude's, unscreened. All electrons are taken to have one mean free path λ, which isn't calculated. Correlations that make electrons heavier are left out.", "These are the figures of the magnetic order that is given, and can change much with that order.", "The remaining notes are on the crystal's structure and ground state.", "r²SCAN puts grey tin, the reference for Sn, about 0.1 eV per atom too far below white tin, the metal (against the real difference in Mehl et al., arXiv:2010.07168). So a metal's formation energy can be about 0.1 eV too high for each Sn atom, as our fit to measured intermetallics also finds, with a wide scatter. That changes its energy above the hull only where elemental Sn is a competing phase.", "r²SCAN can give a metal moments that are too large, or that the real one lacks, and can choose the wrong order."], "structure": {"cell": {"a": 2.978, "c": 12.902}, "sites": [["Mn", "2g", 0, 0, 0.32], ["Mn", "2h", "1/3", "2/3", 0.1614], ["Al", "1a", 0, 0, 0], ["Sn", "1d", "1/3", "2/3", 0.5], ["C", "2i", "2/3", "1/3", 0.2403]], "relaxed_in": "r²SCAN", "starting_structure": "a calculated one from the Open Quantum Materials Database"}, "values": {"plasma_frequency_eV": 3.22, "rms_fermi_velocity_1e5_m_per_s": 3.04, "resistivity_times_mean_free_path_1e-16_ohm_m2": 18.5, "lowest_plasma_frequency_eV": 1.26, "highest_plasma_frequency_eV": 3.85, "resistivity_times_mean_free_path_along_best_axis_1e-16_ohm_m2": 13.2, "resistivity_times_mean_free_path_along_worst_axis_1e-16_ohm_m2": 89.8}, "ground_state": {"method": "r²SCAN", "program": "dft", "energy_above_hull_meV_per_atom": 105, "magnetic_order": "antiferromagnetic"}, "notes_on_the_results": {"notes": ["The plasma frequency is 3.85 eV in the ab plane and 1.26 along c, with a root mean square of 3.22. On their own k-mesh, these sums have 0.53 states per eV and atom at the Fermi level.", "The resistivity times λ is 13.2 × 10⁻¹⁶ Ω m² in the ab plane and 89.8 along c, with a harmonic mean of 18.5."]}, "run_times": {"this_property": ["r²SCAN single point with band energies, 11 runs (16 atoms, 578 k-points, spin-polarised): from 27 s (bands at 60 k-points) to 1.8 min (bands at 320 k-points) on 16 vCPUs, summing to 12 min.", "BoltzTraP2, band interpolation and Boltzmann transport, 5 runs (16 atoms, 22 bands): from 10 s (60 irreducible k-points) to 23 s (1,364 irreducible k-points) on 4 vCPUs (AMD EPYC), summing to 70 s.", "Together these used 3.3 vCPU-hours."]}}